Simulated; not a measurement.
{"formula": "Ba2V4Te3O18", "space_group": "C2/c", "property": "relaxed structure and ground state", "method": {"name": "MS2", "program": "VASP 6.6.1", "in_general": "The crystal is relaxed with density functional theory in VASP, a plane-wave PAW code, using MS2, a meta-GGA functional, with spin. DFT starts from a learned potential's guess (PET-MAD or PET-OMat) where that lies near the starting structure, and from the starting structure too where the guess goes far. A few collinear magnetic orders are tried wherever a moment survives, and the relaxation keeps the starting symmetry unless such an order lowers it. All this is at 0 K, for perfectly ordered crystals, without zero-point energy, spin–orbit coupling, a Hubbard U or long-range dispersion forces. VASP gives the energies, forces and stresses, and our own optimiser moves the atoms and the cell, with the stress corrected for the finite cutoff. In our tests, runs on one structure settled in states up to 0.17 eV per atom apart, and volumes were up to 8% too small."}, "structure": {"cell": {"a": 19.881, "b": 5.654, "c": 14.841, "beta": 99.26}, "sites": [["Ba", "8f", 0.1646, 0.0826, 0.2926], ["V", "8f", 0.0164, 0.1074, 0.0994], ["V", "8f", 0.2266, 0.033, 0.0885], ["Te", "4e", 0, 0.6421, 0.25], ["Te", "8f", 0.1101, 0.3971, 0.9667], ["O", "8f", 0.0256, 0.1811, 0.9804], ["O", "8f", 0.0443, 0.134, 0.6856], ["O", "8f", 0.0546, 0.2334, 0.3792], ["O", "8f", 0.0796, 0.2839, 0.1457], ["O", "8f", 0.0912, 0.3072, 0.8419], ["O", "8f", 0.1672, 0.1192, 0.9866], ["O", "8f", 0.1965, 0.1797, 0.6456], ["O", "8f", 0.1937, 0.428, 0.4339], ["O", "8f", 0.2367, 0.2616, 0.1586]], "relaxed_in": "MS2", "starting_structure": "a measured one from the Crystallography Open Database", "before_relaxation": {"space_group": "C2/c", "cell": {"a": 19.81, "b": 5.619, "c": 14.817, "beta": 98.87}, "sites": [["Ba", "8f", 0.164, 0.0646, 0.2953], ["V", "8f", 0.0176, 0.0934, 0.1012], ["V", "8f", 0.2258, 0.0166, 0.0868], ["Te", "4e", 0, 0.6253, 0.25], ["Te", "8f", 0.1101, 0.3997, 0.9691], ["O", "8f", 0.0253, 0.1855, 0.9816], ["O", "8f", 0.0456, 0.155, 0.6861], ["O", "8f", 0.0528, 0.2106, 0.3734], ["O", "8f", 0.0802, 0.2718, 0.1486], ["O", "8f", 0.0906, 0.3262, 0.8438], ["O", "8f", 0.1667, 0.1241, 0.9864], ["O", "8f", 0.1944, 0.2002, 0.6409], ["O", "8f", 0.1944, 0.4144, 0.4371], ["O", "8f", 0.237, 0.2387, 0.1606]]}}, "values": {"volume_Å3_per_atom": 15.25, "density_g_per_cm3": 4.64, "formation_energy_eV_per_atom": -2.168, "band_gap_eV": 3.07, "least_direct_gap_eV": 3.1, "magnetic_order": "none"}, "measured": ["Measured at an unlisted temperature: a = 19.810 Å, b = 5.619 Å, c = 14.817 Å and β = 98.87° (Liang et al., Journal of Solid State Chemistry, 2017; COD 1560485). The relaxed volume is 1.0% larger. In the measured cell, the relaxed fractional coordinates put every atom within 0.16 Å of its measured place."], "notes_on_the_results": {"notes": ["Relaxed Ba₂V₄Te₃O₁₈: space group C2/c, 54 atoms in the primitive cell, 15.25 Å³ per atom, 4.64 g/cm³", "Neighbours: Ba has 10 O at 2.69 to 3.09 Å. V1 has 5 O at 1.66 to 2.11 Å [VO₅ square pyramid]. V2 has 4 O at 1.64 to 1.83 Å [VO₄ tetrahedron, uneven bonds, angles 105 to 114°]. Te1 and Te2 have 4 O at 1.89 to 2.11 Å. O1 has 2 V at 1.85 and 2.11 Å and 1 Te at 2.11 Å. O2, O6 and O8 have 1 Te at 1.89 to 2.06 Å, 1 V at 1.77 to 1.89 Å (Te–O–V 129 to 136°) and 1 Ba at 2.86 to 3.09 Å. O3 and O4 have 1 V at 1.66 Å and 1 Ba at 2.78 to 2.84 Å. O5 has 2 Te at 1.90 and 2.11 Å (128° apart) and 1 Ba at 2.80 Å. O7 and O9 have 1 V at 1.64 to 1.65 Å and 2 Ba at 2.69 to 3.08 Å. The shortest V–V distance is 3.16 Å and Ba–V 3.46 Å.", "DFT ends in this structure both from the starting structure and from a learned potential's guess.", "Formation energy: −2.168 eV per atom, from bcc Ba (space group Im-3m), bcc V (space group Im-3m), trigonal Te (space group P3_121) and O₂ molecules.", "Magnetism: no moments survive from a start with parallel spins.", "Band gap (MS2): 3.07 eV, indirect, from the zone-boundary point k = (0.5, 0.5, 0) to a point near k = (0, 0.2, 0). The least direct gap is 3.10 eV, at the zone-boundary point k = (0.5, 0.5, 0). Here k is in the reciprocal axes of the conventional cell."]}, "run_times": {"this_calculation": ["The learned potential PET-OMat, first guess at the structure, which DFT may not use (54 atoms): 11 s on 4 vCPUs (Intel Xeon).", "VASP, MS2 single point, 3 runs (54 atoms): from 52 min to 1.8 h (both of those: 10 k-points, spin-polarised, light settings) on 16 vCPUs (AMD EPYC), summing to 3.6 h.", "The learned potential PET-OMat, finite-difference Hessian to precondition DFT's relaxation, 2 runs (54 atoms): 15 to 19 s each on 4 vCPUs (Intel Xeon).", "VASP, MS2 relaxation (54 atoms, 10 k-points, 6 steps): 62 min on 32 vCPUs (Intel Xeon).", "VASP, MS2 relaxation (54 atoms, 9 k-points, 7 steps): 85 min on 16 vCPUs (AMD EPYC).", "VASP, MS2 single point with band energies (54 atoms, 15 k-points, bands at 94 k-points): 4.8 h on 16 vCPUs (AMD EPYC).", "Together these used 190 vCPU-hours."]}}